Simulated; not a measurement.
{"subject": "A step of wet etching: the Ge–O bond of Ge(GeH₃)₂(OH)–OGeH₃, attacked in water by water, with 3 further water molecules", "context": "The cluster is a free molecule that stands for one site of germanium's native oxide, with no lattice to hold it. The etchant is met in rinses and every aqueous bath. Clusters and etchants are crossed systematically, so this needn't be a workable etch, and one step's rate isn't a film's etch rate.", "cluster_smiles": "[OH][Ge:1]([GeH3])([GeH3])[O:2][GeH3]", "etchant_smiles": "[OH2:3]", "numbered_atoms": "1 is the centre, 2 leaves it, and 3 or an atom like it attacks. Protons on N, O, S and halogens are free to move, so the names are of the starting forms.", "total_charge": 0, "method": {"search": "A learned potential (OrbMol-v2), with a correction for the solvent that we fitted to DFT, searched at random for the complexes, intermediates and saddles, with protons passing directly or by way of the other molecules. It kept only paths on which the named etchant breaks the named bond, though a water may bind the centre too, and which leave the cluster's other bonds whole. So an attack by another of the molecules, on another bond or on a capping group may be faster. Most of that search ran on a quicker network that we taught to copy the potential, which then refined the lowest. All structures are closed shells, so no path by way of radicals, or of the solid's own electrons and holes, was searched.", "structures_and_vibrations": "B3LYP-D4 in PySCF, in a C-PCM continuum of water with SMD's radii (but at least 2 Å for metals), then converged the lowest candidates, followed each saddle downhill to both its ends by relaxations in short steps, and gave the vibrations, by differences of its forces. Its basis is def2-SVP on H to F, and def2-TZVP on heavier atoms without the main groups' f functions, with diffuse functions on N, chalcogens and halogens. Every structure, vibration and energy here is from DFT or beyond. ", "energies": "Final energies are single points by PySCF, in the def2-TZVPD basis with density fitting, in SMD's continuum of water at 25 °C, with SMD18's radii for Br and I and at least 2 Å for each metal. Elements past Kr have def2's scalar-relativistic core potentials, and there is no other relativity, no spin–orbit coupling and no counterpoise correction. The second continuum is C-PCM, with 1.2 times the van der Waals radii (1.32 Å for H, and at least 2.4 Å for metals) and no surface tensions. The values in a vacuum are on the same structures. There most ions with two or more negative charges don't bind their last electrons, which only the basis holds in. CCSD(T) is a composite estimate of its basis limit in a vacuum, with ωB97M-V's solvation energy added: Hartree–Fock in quadruple zeta, MP2's correlation extrapolated from triple and quadruple zeta (both by PySCF), and Psi4's DLPNO-CCSD(T) less its local MP2 in triple zeta, with its normal cut-offs, but for a tight one on pairs and looser ones on triples. The bases are jun-cc-pV(n+d)Z for H, B to F and Al to Cl, cc-pwCVnZ for the d block, and aug-cc-pwCVnZ less its highest diffuse shell for the heavier p block, with core potentials from Cu on. The d block's outer cores and the heavier p block's d shells are correlated, and other cores are frozen. On 14 small reactions of ours, the local approximation was 0.014 eV (0.6% of their mean size) from canonical CCSD(T) on average, and at most 0.04 eV (3%), and bound every complex a little too weakly.", "charges_and_bond_orders": "Charges, Wiberg's bond orders (both in intrinsic atomic orbitals) and frontier levels are ωB97M-V's in SMD. Atoms are numbered by their lines in that point's own structure, and angles are in degrees.", "free_energies": "A free energy adds to each method's energy the zero-point and thermal terms of a rigid rotor and harmonic oscillator, with Grimme's free-rotor entropy for soft modes, at 1 mol/L. Each state is the lowest arrangement that was found for it, with no symmetry number or entropy of conformers, so values are for one bond. Changes of conformer and of hydrogen bonds, the moves of protons away from an intermediate's centre or within the reactants' and products' complexes, and a metal's uptake of water are all taken to be fast.", "barriers_and_rates": "The barrier is the largest rise in free energy along the path, from the separate reactants, their complex, or any intermediate that is reached before that rise's top. B3LYP-D4, with estimated thermal terms, judges which minima off the path are so reached. But where such a minimum seemed deep enough to raise the barrier, and its way in lay within about 30 kJ/mol of that top, ωB97M-V at 25 °C settles it for all methods. Every method's barrier is along the path that is lowest by ωB97M-V, which needn't be its own lowest. Rates are Eyring's, with no tunnelling or recrossing. The continuum is that of pure water at 25 °C at every temperature, which is a rough stand-in for a hot or concentrated bath, and its own entropy is counted in the energy. Bringing molecules together costs a gas's entropy here, so a barrier from the separate reactants probably grows too fast with temperature, by roughly 15 kJ/mol in 100 K, and these rates give no reliable activation energy."}, "known_errors": "These calculations missed their check against measurements, in every method. On 31 measured rates of molecules in water, ωB97M-V's barriers are 13 kJ/mol (17%) off on average, which is over a hundredfold in rate. It orders 49 of 53 clearly different pairs of molecules' rates rightly, but its differences are about as far off as the measured ones are large. Against 19 etch rates of Si, Ge and their compounds, each taken as one site's barrier, it's 27 kJ/mol (30%) off, and orders only 16 of 21 clear pairs rightly, so it doesn't predict selectivities. Its 22 activation energies are 30 kJ/mol (51%) too low on average. No molecule tested an oxidation, fluoride's attack on Si, or any bond of Si or Ge but Si–O, and nothing tested HfO₂, ZrO₂, a low-k film or any III–V compound but AlN. In our own tests, three new searches in place of the one, with an earlier and less thorough way of following them up, moved 102 barriers by 4 kJ/mol (6%) on average, 13 of them by over 10, and by at most 26. Converging and vibrating the structures again in a triple-zeta basis on every atom moved 21 smaller cases' barriers by 1.2 kJ/mol (1.4%) on average, and by at most 4. The forces leave out the grid's response. Adding it, on a finer grid, moved 34 structures' free energies by 0.3 kJ/mol on average (0.4% of a typical barrier), and by at most 3.", "separate_reactants": {"about": "The zero of every level is the cluster alone at 1 mol/L, and the etchant together with its waters at 13.8 mol/L, which is pure water's 55.3 shared among such clusters, each in the continuum.", "cluster": {"centre": "Ge2", "centre's_charge": 0.92, "centre's_neighbours": [{"atoms": "Ge2–O5", "group": "O(Ge), which leaves", "length_ang": 1.813, "bond_order": 0.76, "charge": -0.95, "hydrogen_bonds_accepted": 0}, {"atoms": "Ge2–O1", "group": "OH", "length_ang": 1.835, "bond_order": 0.73, "charge": -0.89, "hydrogen_bonds_accepted": 0, "angle_from_the_leaving_atom": 105}, {"atoms": "Ge2–Ge3", "group": "GeH₃", "length_ang": 2.453, "bond_order": 0.92, "charge": 0.24, "angle_from_the_leaving_atom": 111}, {"atoms": "Ge2–Ge4", "group": "GeH₃", "length_ang": 2.439, "bond_order": 0.94, "charge": 0.28, "angle_from_the_leaving_atom": 105}], "highest_filled_eV": -9.045, "lowest_empty_eV": 0.927}, "etchant_with_its_waters": {"molecules": "4 H₂O", "highest_filled_eV": -11.552}}, "mechanism": "direct: no adduct of the new group was found to lie on the path", "lowest_path_found": [{"point": "the reactants' complex", "molecules": "Ge₄H₁₀O₂ + 4 H₂O", "free_energy_at_25_C_kJ_per_mol": {"ωB97M-V": 10.7, "PBE0-D3(BJ)": 6.2, "r²SCAN-D4": 5.4, "LC-ωPBE-D3(BJ)": 9.8, "ωB97M-V in C-PCM": 12.9}, "energy_without_thermal_terms_by_ωB97M-V_kJ_per_mol": -41.5, "centre": "Ge2", "centre's_charge": 0.9, "centre's_neighbours": [{"atoms": "Ge2–O5", "group": "O(Ge), which leaves", "length_ang": 1.824, "bond_order": 0.73, "charge": -0.91, "hydrogen_bonds_accepted": 1}, {"atoms": "Ge2–O1", "group": "OH", "length_ang": 1.83, "bond_order": 0.74, "charge": -0.85, "hydrogen_bonds_accepted": 1, "angle_from_the_leaving_atom": 105}, {"atoms": "Ge2–Ge3", "group": "GeH₃", "length_ang": 2.444, "bond_order": 0.94, "charge": 0.26, "angle_from_the_leaving_atom": 104}, {"atoms": "Ge2–Ge4", "group": "GeH₃", "length_ang": 2.447, "bond_order": 0.94, "charge": 0.27, "angle_from_the_leaving_atom": 112}]}, {"point": "saddle 1", "what": "Between the two ends of its descents, Ge2–O7 forms, Ge2–O5 breaks, H22 moves from O7 to O8 and H24 moves from O8 to O10.", "unstable_mode_per_cm": "959i", "that_mode_mostly_changes": ["O10–H24", "O8–H24"], "free_energy_at_25_C_kJ_per_mol": {"ωB97M-V": 94.7, "PBE0-D3(BJ)": 90.3, "r²SCAN-D4": 80.0, "LC-ωPBE-D3(BJ)": 93.8, "ωB97M-V in C-PCM": 97.6}, "energy_without_thermal_terms_by_ωB97M-V_kJ_per_mol": 50.7, "centre": "Ge2", "centre's_charge": 0.86, "centre's_neighbours": [{"atoms": "Ge2–O5", "group": "OH(Ge), which leaves", "length_ang": 2.266, "bond_order": 0.26, "charge": -0.81, "hydrogen_bonds_accepted": 0}, {"atoms": "Ge2–O1", "group": "OH", "length_ang": 1.803, "bond_order": 0.81, "charge": -0.89, "hydrogen_bonds_accepted": 0, "angle_from_the_leaving_atom": 84}, {"atoms": "Ge2–Ge3", "group": "GeH₃", "length_ang": 2.438, "bond_order": 0.95, "charge": 0.3, "angle_from_the_leaving_atom": 93}, {"atoms": "Ge2–Ge4", "group": "GeH₃", "length_ang": 2.449, "bond_order": 0.93, "charge": 0.27, "angle_from_the_leaving_atom": 86}, {"atoms": "Ge2–O7", "group": "OH₂", "length_ang": 2.104, "bond_order": 0.39, "charge": -0.74, "hydrogen_bonds_accepted": 0, "angle_from_the_leaving_atom": 171}], "other_changing_bonds": [{"atoms": "O7–H22", "length_ang": 1.083, "bond_order": 0.57}, {"atoms": "O8–H22", "length_ang": 1.402, "bond_order": 0.28}, {"atoms": "O8–H24", "length_ang": 1.195, "bond_order": 0.45}, {"atoms": "O10–H24", "length_ang": 1.238, "bond_order": 0.41}]}, {"point": "the products' complex", "molecules": "Ge₃H₈O₂ + GeH₄O + 3 H₂O", "free_energy_at_25_C_kJ_per_mol": {"ωB97M-V": 17.7, "PBE0-D3(BJ)": 13.0, "r²SCAN-D4": 13.2, "LC-ωPBE-D3(BJ)": 17.1, "ωB97M-V in C-PCM": 27.4}, "energy_without_thermal_terms_by_ωB97M-V_kJ_per_mol": -39.1, "centre": "Ge2", "centre's_charge": 0.89, "centre's_neighbours": [{"atoms": "Ge2–O5", "group": "OH(Ge), which leaves", "length_ang": 3.811, "bond_order": 0, "charge": -0.86, "hydrogen_bonds_accepted": 1}, {"atoms": "Ge2–O1", "group": "OH", "length_ang": 1.842, "bond_order": 0.72, "charge": -0.84, "hydrogen_bonds_accepted": 1}, {"atoms": "Ge2–Ge3", "group": "GeH₃", "length_ang": 2.445, "bond_order": 0.94, "charge": 0.28}, {"atoms": "Ge2–Ge4", "group": "GeH₃", "length_ang": 2.443, "bond_order": 0.94, "charge": 0.27}, {"atoms": "Ge2–O7", "group": "OH", "length_ang": 1.83, "bond_order": 0.74, "charge": -0.85, "hydrogen_bonds_accepted": 1}]}], "barrier": {"at_25_C_kJ_per_mol": {"ωB97M-V": 94.7, "PBE0-D3(BJ)": 90.3, "r²SCAN-D4": 80.0, "LC-ωPBE-D3(BJ)": 93.8, "ωB97M-V in C-PCM": 97.6}, "range_over_the_methods_kJ_per_mol": 17.6, "that_range_as_percent_of_ωB97M-V's_barrier": 19, "by_ωB97M-V_it_runs": "from the separate reactants to saddle 1", "its_parts_by_ωB97M-V_kJ_per_mol": {"energy_in_a_vacuum": 46.0, "the_continuum": 4.7, "zero_point_energy": -7.8, "thermal_enthalpy": -3.7, "minus_T_times_entropy": 55.5}, "the_same_rise_by_the_structures'_B3LYP-D4_kJ_per_mol": 87.7}, "rates": [{"celsius": 25, "barrier_by_ωB97M-V_kJ_per_mol": 94.7, "log10_of_the_rate_per_second_in_pure_water": {"ωB97M-V": -3.8, "PBE0-D3(BJ)": -3.0, "r²SCAN-D4": -1.2, "LC-ωPBE-D3(BJ)": -3.6, "ωB97M-V in C-PCM": -4.3}}, {"celsius": 80, "barrier_by_ωB97M-V_kJ_per_mol": 105.3, "log10_of_the_rate_per_second_in_pure_water": {"ωB97M-V": -2.7, "PBE0-D3(BJ)": -2.1, "r²SCAN-D4": -0.5, "LC-ωPBE-D3(BJ)": -2.6, "ωB97M-V in C-PCM": -3.1}}, {"celsius": 160, "barrier_by_ωB97M-V_kJ_per_mol": 120.9, "log10_of_the_rate_per_second_in_pure_water": {"ωB97M-V": -1.6, "PBE0-D3(BJ)": -1.1, "r²SCAN-D4": 0.2, "LC-ωPBE-D3(BJ)": -1.5, "ωB97M-V in C-PCM": -2.0}}], "net_reaction": {"about": "That bond's reaction with the neutral reagent, between separate molecules in the continuum with no explicit water, each at 1 mol/L but for water, which is pure. Against eight measured equilibria, ωB97M-V's net reactions are 28 kJ/mol (109%) too favourable for the four in which HF replaces a borate's OH, and 6 (47%) off on average for the rest.", "smiles": "O + [OH][Ge]([GeH3])([GeH3])[O][GeH3] >> [OH][GeH3] + [OH][Ge]([OH])([GeH3])[GeH3]", "free_energy_at_25_C_kJ_per_mol": {"ωB97M-V": -5.1, "PBE0-D3(BJ)": -4.4, "r²SCAN-D4": -5.3, "LC-ωPBE-D3(BJ)": -2.8, "CCSD(T)": -2.5, "ωB97M-V in C-PCM": -2.3}, "energy_without_thermal_terms_by_ωB97M-V_kJ_per_mol": 11.5}, "other_saddles_or_held_points": {"about": "These are the structures' own B3LYP-D4 energies, with no thermal terms, above the reactants' complex. None is on the paths above.", "list": [{"between": ["the reactants' complex", "an adduct"], "is_a_saddle": true, "energy_kJ_per_mol": 88.1, "changing_bonds_ang": ["Ge–O 2.15", "Ge–O 2.45"]}, {"between": ["an adduct", "an adduct"], "is_a_saddle": true, "energy_kJ_per_mol": 88.1, "changing_bonds_ang": ["O–H 1.25", "O–H 1.17"]}, {"between": ["the reactants' complex", "an adduct"], "is_a_saddle": true, "energy_kJ_per_mol": 89.8, "changing_bonds_ang": ["Ge–O 1.95", "O–H 1.26", "O–H 1.17"]}, {"between": ["the products' complex", "an adduct"], "is_a_saddle": true, "energy_kJ_per_mol": 94.4, "changing_bonds_ang": ["Ge–O 2.10", "O–H 1.45", "O–H 1.20", "O–H 1.23", "O–H 1.06"]}, {"between": ["the reactants' complex", "an adduct"], "is_a_saddle": true, "energy_kJ_per_mol": 94.6, "changing_bonds_ang": ["Ge–O 2.24", "O–H 1.20", "O–H 1.04", "O–H 1.21", "O–H 1.52"]}, {"between": ["the products' complex", "an adduct"], "is_a_saddle": true, "energy_kJ_per_mol": 94.9, "changing_bonds_ang": ["Ge–O 2.35", "O–H 1.26", "O–H 1.16", "O–H 1.38", "O–H 1.09"]}, {"between": ["the products' complex", "an adduct"], "is_a_saddle": true, "energy_kJ_per_mol": 98.2, "changing_bonds_ang": ["Ge–O 2.54", "O–H 1.11", "O–H 1.37", "O–H 1.10", "O–H 1.35"]}, {"between": ["the reactants' complex", "an adduct"], "is_a_saddle": true, "energy_kJ_per_mol": 106.3, "changing_bonds_ang": ["O–H 1.15", "Ge–O 2.57", "O–H 1.29"]}]}, "starts_in_the_search": 9314, "series": ["Ge–OGeH₃, with GeH₃ or OH on the centre, in which what changes is the number of OH groups on the centre", "Ge(GeH₃)₂(OH)–OGeH₃ with each etchant"], "structures_ang": {"the separate cluster": ["O 1.586 -0.625 1.327", "Ge 0.327 0.317 0.381", "Ge 1.008 0.355 -1.976", "Ge 0.019 2.385 1.636", "O -1.219 -0.607 0.584", "Ge -1.662 -2.216 -0.129", "H 1.967 -1.343 0.797", "H 1.579 -1.018 -2.381", "H -0.203 0.690 -2.867", "H 2.093 1.432 -2.166", "H 1.298 3.238 1.549", "H -0.282 2.057 3.111", "H -1.160 3.172 1.034", "H -3.175 -2.339 0.105", "H -0.875 -3.307 0.620", "H -1.300 -2.191 -1.625"], "the reactants' complex": ["O 0.177 -0.503 1.543", "Ge 0.812 -1.201 -0.025", "Ge -0.388 -3.276 -0.504", "Ge 3.246 -1.153 0.219", "O 0.230 -0.047 -1.312", "Ge 1.051 1.416 -2.020", "O 0.292 2.183 1.864", "O -2.551 -0.828 1.495", "O -1.718 3.079 0.237", "O -2.404 0.602 -0.815", "H -0.798 -0.663 1.617", "H 0.315 -4.025 -1.652", "H -1.834 -2.946 -0.923", "H -0.406 -4.169 0.750", "H 3.708 0.265 0.602", "H 3.642 -2.145 1.327", "H 3.905 -1.572 -1.107", "H -0.041 2.083 -2.867", "H 2.229 0.912 -2.871", "H 1.529 2.314 -0.869", "H 0.104 2.343 2.801", "H 0.284 1.194 1.764", "H -2.771 -1.745 1.272", "H -2.598 -0.336 0.632", "H -1.289 3.606 -0.453", "H -0.979 2.793 0.834", "H -2.247 1.514 -0.470", "H -1.498 0.307 -1.070"], "saddle 1": ["O -0.192 -1.042 1.538", "Ge -0.881 -0.332 0.030", "Ge -2.529 -1.829 -0.962", "Ge -0.033 1.726 -0.991", "O 0.856 -1.370 -0.989", "Ge 1.176 -1.685 -2.770", "O -2.255 0.796 1.157", "O -0.703 2.160 2.531", "O 2.833 -0.326 0.525", "O 1.384 0.920 2.431", "H 0.427 -0.385 1.964", "H -1.855 -3.153 -1.360", "H -3.639 -2.090 0.072", "H -3.131 -1.156 -2.207", "H 0.135 1.445 -2.496", "H 1.325 2.129 -0.396", "H -1.047 2.869 -0.796", "H -0.194 -1.490 -3.427", "H 2.221 -0.660 -3.229", "H 1.683 -3.131 -2.872", "H -2.786 0.241 1.751", "H -1.632 1.422 1.784", "H -0.583 3.028 2.117", "H 0.348 1.594 2.496", "H 2.339 0.186 1.228", "H 1.654 -1.036 -0.488", "H 3.337 0.340 0.034", "H 1.741 0.829 3.326"], "the products' complex": ["O -0.287 0.727 1.407", "Ge -0.813 -0.961 0.891", "Ge 0.603 -2.639 1.966", "Ge -3.241 -0.896 1.156", "O 1.995 0.114 -1.452", "Ge 3.266 -0.203 -0.187", "O -0.396 -1.055 -0.888", "O -2.148 0.646 -2.153", "O -1.046 2.555 -0.547", "O 1.331 2.686 -1.963", "H 0.679 0.784 1.499", "H 1.693 -3.095 0.981", "H 1.251 -2.025 3.219", "H -0.262 -3.845 2.374", "H -3.605 -1.174 2.626", "H -3.874 -1.972 0.257", "H -3.763 0.495 0.750", "H 3.772 -1.645 -0.361", "H 2.640 0.003 1.204", "H 4.351 0.837 -0.495", "H 1.137 -0.343 -1.245", "H -1.040 -0.516 -1.416", "H -3.051 0.463 -1.853", "H -1.836 1.400 -1.586", "H -0.204 2.695 -1.043", "H -0.787 1.957 0.193", "H 1.626 1.755 -1.772", "H 2.007 3.252 -1.562"]}, "run_times": ["search by a learned potential (OrbMol-v2) plus a model of solvation (28 atoms): 911 s on 32 vCPUs (AMD EPYC).", "convergence of saddles, with the descents to their ends, by B3LYP-D4 in C-PCM water, in PySCF, 11 runs (28 atoms): 542 to 1,621 s each on 16 vCPUs (AMD EPYC, Intel Xeon).", "relaxation of the lowest candidates by B3LYP-D4 in C-PCM water, in PySCF, 2 runs (28 atoms): 611 to 775 s each on 16 vCPUs (AMD EPYC).", "vibrations by B3LYP-D4 in C-PCM water, in PySCF, 3 runs (28 atoms): 874 to 1,652 s each on 32 vCPUs (AMD EPYC).", "def2-TZVPD single points in PySCF, in four functionals in SMD water, and in ωB97M-V also in C-PCM and a vacuum, 10 runs (28 atoms): 570 to 961 s each on 8 vCPUs (AMD EPYC, Intel Xeon).", "search by a learned potential (OrbMol-v2) plus a model of solvation, 3 runs (12 to 16 atoms): 85 to 287 s each on 16 vCPUs (AMD EPYC, Intel Xeon).", "relaxation of the lowest candidates by B3LYP-D4 in C-PCM water, in PySCF (16 atoms): 295 s on 8 vCPUs (AMD EPYC).", "vibrations by B3LYP-D4 in C-PCM water, in PySCF, 2 runs (13 to 16 atoms): 180 to 342 s each on 16 vCPUs (AMD EPYC, Intel Xeon).", "relaxation of the lowest candidates by B3LYP-D4 in C-PCM water, in PySCF, 4 runs (3 to 13 atoms): 17 to 264 s each on 4 vCPUs (AMD EPYC).", "vibrations by B3LYP-D4 in C-PCM water, in PySCF, 3 runs (3 to 12 atoms): 7 to 235 s each on 4 vCPUs (AMD EPYC, Intel Xeon).", "search by a learned potential (OrbMol-v2) plus a model of solvation, 2 runs (3 to 6 atoms): 10 to 14 s each on 4 vCPUs (AMD EPYC).", "def2-TZVPD single points in PySCF, in four functionals in SMD water, and in ωB97M-V also in C-PCM and a vacuum, 5 runs (3 to 16 atoms): 18 to 403 s each on 4 vCPUs (AMD EPYC)."]}